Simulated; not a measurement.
{"formula": "NaZr2(AsO4)3", "space_group": "R-3c", "property": "orbital make-up of the electronic states", "method": {"name": "r²SCAN, with Löwdin's projections of the states", "program": "our DFT code", "known_error": "In our tests on 61 crystals, our DFT code and VASP agreed within 0.05 eV on a centre and 1 point on a share nine times in ten, but another choice of orbitals often changes a share by 10 to 60% of itself, and typically moves a centre by 0.1 eV, or by 0.3 for an early metal's d and 0.7 for a metal's p."}, "notes": ["Our DFT code projects the states on free atoms' orbitals, made orthogonal by Löwdin's method, and our own script averages over energy, so counts and shares are approximate.", "A shell's centre is the mean energy of the middle 80% of its filled states, over all its element's atoms, and its marks are the means around their 10% and 90% points. Its count includes its share of the bonds, so a formally empty shell has one too.", "What a shell has below the lowest energy that is counted, as in the 2s bands of N, O and F, is left out, so its count can be short.", "Energies are from the valence-band top, and states are counted down to −12 eV, or −17 for As 4s. A shell may have gaps between its marks, so its centre is a mean and needn't be a level. Weight in a distant band can pull a mark far out, and the centre too.", "The shares of the highest filled and the lowest empty state are means over any states that are degenerate with them. Those within 0.3 eV can differ, since a flatter band nearby can outweigh that state.", "The rest of the states lies in shells that aren't named, such as most elements' outer s, or in no orbital, as between the atoms. Most metals' empty p shells aren't projected on, so their neighbours' counts and shares take in part of that weight.", "The remaining notes are on the crystal's structure and ground state.", "The gap in r²SCAN is typically 20 to 30% too narrow, by our tests."], "values": {"filled_shells": {"Zr 4d": {"electrons_per_atom": 1.7, "centre_eV": -3.35, "lower_mark_eV": -6.6, "upper_mark_eV": -1.4}, "As 4s": {"electrons_per_atom": 0.5, "centre_eV": -8.3, "lower_mark_eV": -8.6, "upper_mark_eV": -7.9}, "As 4p": {"electrons_per_atom": 1.1, "centre_eV": -4.62, "lower_mark_eV": -5.4, "upper_mark_eV": -2.5}, "O 2p": {"electrons_per_atom": 5.0, "centre_eV": -2.19, "lower_mark_eV": -5.6, "upper_mark_eV": -0.5}}, "shares_within_0.3_eV_of_the_valence_band_top_percent": {"O 2p": 99, "the rest": 1}, "shares_within_0.3_eV_of_the_conduction_band_bottom_percent": {"Zr 4d": 63, "As 4s": 13, "O 2p": 13, "As 4p": 3, "the rest": 8}, "shares_of_the_highest_filled_state_percent": {"O 2p": 99, "the rest": 1}, "shares_of_the_lowest_empty_state_percent": {"Zr 4d": 63, "As 4s": 15, "O 2p": 14, "As 4p": 1, "the rest": 6}}, "structure": {"cell": {"a": 9.212, "c": 23.024}, "sites": [["Na", "6b", 0, 0, 0], ["Zr", "12c", 0, 0, 0.1426], ["As", "18e", 0.2913, 0, 0.25], ["O", "36f", 0.0092, 0.1915, 0.1904], ["O", "36f", 0.0225, 0.1843, 0.917]], "relaxed_in": "r²SCAN", "starting_structure": "a measured one from the Crystallography Open Database"}, "ground_state": {"method": "r²SCAN", "program": "our DFT code", "energy_above_hull_meV_per_atom": 0, "magnetic_order": "none"}, "run_times": {"this_property": ["Our DFT code, r²SCAN single point with density of states (36 atoms, 4×4×4 k-mesh, 8×8×8 k-mesh for the density of states): 55 s on 16 vCPUs (AMD EPYC)."]}}